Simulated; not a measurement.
{"series": "C on O's site in MgO, at each charge, as a scatterer of heat", "what_changes": "the charge", "about": "These values are gathered from the members' own records, and the series may have further members that aren't given here. A pair of members is compared in the methods that have both. The methods disagree on it if two put it in opposite orders, each by more than any stated margin, and it's otherwise too close to tell if one is within that margin. Signs are counted likewise. A percentage is null where the mean size is within the margin. Agreement between methods doesn't show that they're right.", "quantities": [{"quantity": "the thermal resistivity that 1e20 defects per cm³ add at 300 K, in m K/kW", "methods_and_checks": ["Each value is from VASP's force constants in that method, our T-matrix for one defect, and phono3py's Boltzmann equation, with our own sum over the three lowest branches. HSE06 and PBEsol take part of their force constants from r²SCAN, so the three aren't independent. Scattering by free carriers is left out, and for dopants that give them the measured added resistivity is typically four times r²SCAN's. For other impurities r²SCAN's is typically off by a factor of 1.6, either way. Both missed our pass mark of 1.5. Defects nearly always lower the conductivity, so the tally of signs says little here."], "members": [{"member": "a charge of +4", "note": "In r²SCAN the guest has moved 1.8 Å off the site of the O that it replaces, so it isn't a plain substitution, and is more like an interstitial beside a vacancy.", "r²SCAN": 14.1, "HSE06": 14.0, "PBEsol": 15.3}, {"member": "a charge of 0", "r²SCAN": 4.07, "HSE06": 3.92, "PBEsol": 4.7}, {"member": "a charge of −2", "r²SCAN": 3.63, "HSE06": 3.79, "PBEsol": 4.18}], "agreement": {"all methods": {"on_each_member's_sign": {"agree": 3, "disagree": 0}, "on_each_pair's_order": {"agree": 3, "disagree": 0}}, "HSE06 against r²SCAN": {"on_each_member's_sign": {"agree": 3, "disagree": 0}, "on_each_pair's_order": {"agree": 3, "disagree": 0}, "mean_difference": -0.03, "mean_absolute_difference_as_percent_of_the_mean_size": 1.9, "mean_absolute_difference_in_changes_between_members_as_percent_of_their_mean_size": 3.0}, "PBEsol against r²SCAN": {"on_each_member's_sign": {"agree": 3, "disagree": 0}, "on_each_pair's_order": {"agree": 3, "disagree": 0}, "mean_difference": 0.793, "mean_absolute_difference_as_percent_of_the_mean_size": 10.9, "mean_absolute_difference_in_changes_between_members_as_percent_of_their_mean_size": 6.2}}}, {"quantity": "the fall in the conductivity, as a mean over directions, at 300 K with 1e20 defects per cm³, in per cent", "methods_and_checks": ["Each value is from VASP's force constants in that method, our T-matrix for one defect, and phono3py's Boltzmann equation, with our own sum over the three lowest branches. HSE06 and PBEsol take part of their force constants from r²SCAN, so the three aren't independent. Scattering by free carriers is left out, and for dopants that give them the measured added resistivity is typically four times r²SCAN's. For other impurities r²SCAN's is typically off by a factor of 1.6, either way. Both missed our pass mark of 1.5. Defects nearly always lower the conductivity, so the tally of signs says little here."], "members": [{"member": "a charge of +4", "note": "In r²SCAN the guest has moved 1.8 Å off the site of the O that it replaces, so it isn't a plain substitution, and is more like an interstitial beside a vacancy.", "r²SCAN": 41.5, "HSE06": 41.7, "PBEsol": 43.5}, {"member": "a charge of 0", "r²SCAN": 17.0, "HSE06": 16.7, "PBEsol": 19.2}, {"member": "a charge of −2", "r²SCAN": 15.4, "HSE06": 16.2, "PBEsol": 17.4}], "agreement": {"margin": 1.0, "all methods": {"on_each_member's_sign": {"agree": 3, "disagree": 0}, "on_each_pair's_order": {"agree": 2, "disagree": 0, "too_close_to_tell": 1}}, "HSE06 against r²SCAN": {"on_each_member's_sign": {"agree": 3, "disagree": 0}, "on_each_pair's_order": {"agree": 2, "disagree": 0, "too_close_to_tell": 1}, "mean_difference": 0.233, "mean_absolute_difference_as_percent_of_the_mean_size": 1.8, "mean_absolute_difference_in_changes_between_members_as_percent_of_their_mean_size": 4.2}, "PBEsol against r²SCAN": {"on_each_member's_sign": {"agree": 3, "disagree": 0}, "on_each_pair's_order": {"agree": 3, "disagree": 0}, "mean_difference": 2.07, "mean_absolute_difference_as_percent_of_the_mean_size": 8.4, "mean_absolute_difference_in_changes_between_members_as_percent_of_their_mean_size": 0.8}}}, {"quantity": "the guest's mean stiffness against being moved alone, as a change in per cent from that of the atom that it replaces", "methods_and_checks": ["Each value is from VASP's force constants in that method, our T-matrix for one defect, and phono3py's Boltzmann equation, with our own sum over the three lowest branches. HSE06 and PBEsol take part of their force constants from r²SCAN, so the three aren't independent. Scattering by free carriers is left out, and for dopants that give them the measured added resistivity is typically four times r²SCAN's. For other impurities r²SCAN's is typically off by a factor of 1.6, either way. Both missed our pass mark of 1.5."], "members": [{"member": "a charge of +4", "note": "In r²SCAN the guest has moved 1.8 Å off the site of the O that it replaces, so it isn't a plain substitution, and is more like an interstitial beside a vacancy.", "r²SCAN": 112.0, "HSE06": 134.0, "PBEsol": 123.0}, {"member": "a charge of 0", "r²SCAN": 16.0, "HSE06": 11.0, "PBEsol": 13.0}, {"member": "a charge of −2", "r²SCAN": 81.0, "HSE06": 81.0, "PBEsol": 82.0}], "agreement": {"margin": 2.0, "all methods": {"on_each_member's_sign": {"agree": 3, "disagree": 0}, "on_each_pair's_order": {"agree": 3, "disagree": 0}}, "HSE06 against r²SCAN": {"on_each_member's_sign": {"agree": 3, "disagree": 0}, "on_each_pair's_order": {"agree": 3, "disagree": 0}, "mean_difference": 5.67, "mean_absolute_difference_as_percent_of_the_mean_size": 12.9, "mean_absolute_difference_in_changes_between_members_as_percent_of_their_mean_size": 28.1}, "PBEsol against r²SCAN": {"on_each_member's_sign": {"agree": 3, "disagree": 0}, "on_each_pair's_order": {"agree": 3, "disagree": 0}, "mean_difference": 3.0, "mean_absolute_difference_as_percent_of_the_mean_size": 7.2, "mean_absolute_difference_in_changes_between_members_as_percent_of_their_mean_size": 14.6}}}]}